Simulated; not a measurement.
{"formula": "C18H4N2O4", "space_group": "P2_1/c", "property": "spin–orbit splittings at the band edges", "method": {"name": "r²SCAN with spin–orbit coupling", "program": "dft", "known_error": "In our tests on 11 semiconductors with no atom heavier than tellurium, r²SCAN's split-off energies were typically 5% under the measured ones (in Carrier and Wei, arXiv:cond-mat/0403409), while its gaps are usually too narrow, and its spin splittings have had only one test against measurement (Sakano et al., arXiv:1205.3005)."}, "notes": ["The bands, and so the gap, were made self-consistent with spin–orbit coupling, with no atom moved.", "The crystal has an inversion, which with time reversal keeps every level twofold, so no band's spins are split.", "Coordinates of k are in the reciprocal axes of the conventional cell."], "caution": "The crystal's structure or ground state is in some doubt; see the notes after the results.", "structure": {"cell": {"a": 10.95, "b": 6.545, "c": 9.122, "beta": 100.56}, "sites": [["C", "4e", 0.0241, 0.1411, 0.1275], ["C", "4e", 0.0664, 0.0184, 0.5244], ["C", "4e", 0.1105, 0.2002, 0.5979], ["C", "4e", 0.1159, 0.6812, 0.419], ["C", "4e", 0.1543, 0.6268, 0.9979], ["C", "4e", 0.2373, 0.2347, 0.6442], ["C", "4e", 0.2805, 0.5943, 0.0457], ["C", "4e", 0.3224, 0.0863, 0.6194], ["C", "4e", 0.4522, 0.1122, 0.6702], ["H", "4e", 0.2684, 0.1235, 0.2003], ["H", "4e", 0.3449, 0.7111, 0.0248], ["O", "4e", 0.0583, 0.5247, 0.681], ["O", "4e", 0.1886, 0.5524, 0.393], ["N", "4e", 0.4416, 0.6252, 0.7893]], "relaxed_in": "r²SCAN+rVV10", "starting_structure": "a measured one from the Crystallography Open Database"}, "values": {"r²SCAN_gap_without_the_coupling_eV": 1.42, "r²SCAN_gap_with_the_coupling_eV": 1.42, "valence_top_at": "near k = (0, 0.33, 0)", "conduction_bottom_at": "near k = (0.27, 0, −0.04)", "valence_spin_splitting_meV": 0, "valence_spin_splitting_coefficient_α_eV_Å": 0, "conduction_spin_splitting_meV": 0, "conduction_spin_splitting_coefficient_α_eV_Å": 0}, "ground_state": {"method": "r²SCAN+rVV10", "program": "dft", "energy_above_hull_meV_per_atom": 354, "magnetic_order": "none"}, "notes_on_the_results": {"notes": ["Without the coupling, neither edge is a threefold level that lies clear of the other bands, so no split-off energy is given.", "The remaining notes are on the crystal's structure and ground state.", "In our tests on crystals of molecules, so narrow a gap in r²SCAN+rVV10 was typically 25 to 40% narrower than HSE06's, which may itself be too narrow."]}, "run_times": {"this_property": ["r²SCAN single point, 2 runs (56 atoms): 5 s (18 k-points) and 27 s (60 k-points) on 16 vCPUs.", "r²SCAN single point with band energies, 3 runs (56 atoms, 18 k-points): from 11 s (bands at 8 k-points) to 30 s (bands at 45 k-points) on 16 vCPUs (Intel Xeon), summing to 62 s.", "r²SCAN+SOC single point with band energies (56 atoms, 18 k-points, with a search for the band edges over many further k-points): 48 s on 16 vCPUs (Intel Xeon).", "Together these used 38 vCPU-minutes."]}}